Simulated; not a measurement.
{"formula": "Ti6GaAl", "space_group": "P-6m2", "property": "magnetic moments under pressure", "method": {"name": "r²SCAN, from cells of slightly less and more volume with the shape and atoms relaxed, at 0 K", "program": "dft", "known_error": "In our tests of r²SCAN on three strongly magnetic metals, the net moment's fall with pressure was within 12% of the measured one in two of them, but three times too small in YFe₂, and in 29 crystals whose d ln m/d ln V was 1 or more, another meta-GGA found no magnetic order in half, and typically differed by a factor of two in the rest."}, "caution": "The crystal's structure or ground state is in some doubt; see the notes after the results.", "values": {"log_moment_slope_with_log_volume": 11.1, "hydrostatic_bulk_modulus_GPa": 116}, "structure": {"cell": {"a": 5.717, "c": 4.636}, "sites": [["Ti", "3j", 0.4966, 0.5034, 0], ["Ti", "3k", 0.8372, 0.1628, 0.5], ["Ga", "1a", 0, 0, 0], ["Al", "1d", "1/3", "2/3", 0.5]], "relaxed_in": "r²SCAN", "starting_structure": "a calculated one from the Open Quantum Materials Database"}, "ground_state": {"method": "r²SCAN", "program": "dft", "energy_above_hull_meV_per_atom": 0, "magnetic_order": "ferrimagnetic", "kind_of_order_is_decided_in_this_method": false}, "notes_on_the_results": {"notes": ["With 2% less and more volume (steps of 0.02 in ln V), and the shape and atoms relaxed, in the same magnetic order, the pressure changes by +2.41 and −2.22 GPa, which is a bulk modulus of 116 GPa. Each 1% of volume changes a by 0.33% and c by 0.34%.", "The integral of the spin density's size, which is 0.23 μB per atom, changes by −22.89% when squeezed and by +21.53% when stretched, so d ln m/d ln V is 11.11.", "The remaining notes are on the crystal's structure and ground state.", "DFT often gives a metal weak moments that the real one lacks, so this one's may not be real."]}, "run_times": {"this_property": ["r²SCAN relaxation in a fixed cell, 5 runs (8 atoms, 891 k-points, spin-polarised): from 15 s (1 step) to 29 s (3 steps) on 16 vCPUs (AMD EPYC), summing to 1.9 min."]}}